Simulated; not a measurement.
{"formula": "Bi2O2(SeO4)", "space_group": "Ccce", "property": "point defect", "of": {"defect": "Zr on Bi's site"}, "method": {"name": "r²SCAN supercell at one k-point, searched from several starting structures in PBEsol, corrected for its size, and set against HSE06's band edges", "program": "VASP 6.6.1, with our DFT code for the band edges and the permittivity, and pydefect 0.10.1 for the correction"}, "notes": ["Charges from +1 to −1 were calculated, in a supercell of 72 atoms whose images lie 10.0 Å apart. There, at one mean-value k-point, away from Γ, VASP relaxed eleven defect structures with PBEsol, and then, with r²SCAN, the best at each charge that the defect held. A relaxation stops, often at its first step in the second functional, once it is predicted to gain under 4 meV more in the first or 8 meV in the second, and that gain is counted. One that runs out of steps may have up to 50 meV left. The size correction (after Kumagai and Oba) uses a static permittivity of 23 to 63 by axis.", "Where Zr has a partly filled d or f shell, its levels are less sure, since r²SCAN misplaces such a shell.", "Each charge's spin was chosen at a k-point that splits degenerate levels, and in PBEsol unless another came close there, so a higher one may be the true one. Only the nearest neighbours are listed, so longer bonds may be left out. In such a compound of Bi, HSE06's gap may be too wide as well as too narrow, and the levels' depths err with it. The edges' error also passes into the formation energies of charged states, and of those with a shallow or localised carrier.", "The remaining notes are on the crystal's structure and ground state.", "With spin–orbit coupling a gap in r²SCAN is usually too narrow, so it needn't be nearer the real one than the gap without."], "caution": "Some of these results are doubtful; see the notes after them.", "structure": {"origin_choice": 2, "cell": {"a": 5.727, "b": 15.221, "c": 5.746}, "sites": [["Bi", "8f", 0, 0.5788, 0.25], ["Se", "4a", 0, 0.25, 0.25], ["O", "8h", 0.25, 0, 0.0116], ["O", "16i", 0.1569, 0.1803, 0.4063]], "relaxed_in": "r²SCAN", "starting_structure": "a guess, made by putting other elements into another crystal's structure, and relaxing or resizing it with learned potentials"}, "values": {"host_band_gap_eV": 3.53, "stable_charges": null, "transition_levels": [{"charges": "+1/0", "above_valence_band_eV": null, "below_conduction_band_eV": null}], "formation_energy_with_fermi_level_at_valence_band_top_eV": {"+1": -0.48, "0": null}, "formation_energy_with_fermi_level_in_mid_gap_eV": 1.29, "growth_for_these_energies": {"chemical_potentials_from_elements_at_0_K_eV": {"Zr": -10.66, "Bi": -3.07}, "in_equilibrium_with": ["the phases into which the crystal would decompose, in its place", "solid Bi₁₄O₁₆(SeO₄)₅ (structure by analogy)", "solid Bi₂O(SeO₄)₂ (structure by analogy)", "solid ZrO₂ from the Materials Project", "solid Bi₂O₂(SeO₃) from the Materials Project"]}}, "ground_state": {"method": "r²SCAN", "program": "our DFT code", "energy_above_hull_meV_per_atom": 9, "magnetic_order": "none"}, "notes_on_the_results": {"notes": ["Aligned by the mean electrostatic potential, HSE06's valence-band top lies 0.53 eV below r²SCAN's, and its conduction-band bottom 0.29 eV above r²SCAN's, whose gap is 2.70 eV with the supercell's settings. These values leave out spin–orbit coupling, which narrows the ground state's gap by 0.48 eV. Unless it is said below, a deep level stays put while those edges move, so its depth changes by that edge's shift.", "The level (+1/0) isn't settled: at a charge of 0, the search for a trapped electron found only one that has at most a quarter of its orbital on any one atom, and whose depth this method can't give. Such a carrier can still be a small polaron that one atom shares with its neighbours. By r²SCAN or r²SCAN+rVV10, with the self-interaction taken out, most that we examined had over two thirds of their orbital on seven atoms. Whatever that state's energy, the charges +1 and −1 cross 2.14 eV above the valence-band top and 1.39 eV below the conduction-band bottom, so the donor level is at least that deep.", "At a charge of +1, it has 8 O at 2.12 to 2.50 Å, where Bi had 8 O at 2.32 to 2.66 Å. At a charge of −1, it has 8 O at 1.97 to 2.85 Å, where Bi had 8 O at 2.32 to 2.66 Å, and one O atom has moved 0.9 Å towards the defect's site.", "By these energies the crystal can't form from O₂ at 1000 K and 1 bar (−1.10 eV for O), so, of the growths that its competing phases allow, the one that needs the least of that gas is taken, whether or not it is the best. These energies put the crystal 9 meV per atom above its competing phases of other formulas, which is within the functional's error, so it is taken as level with them, which narrows the chemical potentials' range or fixes them.", "These further numbers aren't settled. A state at a charge of 0 isn't counted, since a carrier might trap itself more deeply. If it is counted, then by r²SCAN's own states, at +1, 0 and −1, the metastable (+1/0) lies 0.78 eV below the conduction-band bottom. At a charge of 0 the search for a trapped electron found one that is bound by 0.94 eV, but only 23% of it lies on its leading atom. The distortion that traps the electron costs 1.67 eV, so that its light would peak at 0.92 eV.", "Whether a charge more negative than 0 is stable isn't known, since that turns on an energy that this method can't give.", "These numbers aren't settled, and are only for information. The charges that came out stable are +1 and −1. With the Fermi level at the valence-band top, the formation energy came out at 3.05 eV or less at a charge of 0 and 3.80 eV at −1. A bound isn't a run's energy, but that of the next charge with a weakly bound carrier added. Counted from the valence-band top, the runs put the level (+1/−1) at 2.14 eV.", "With the Fermi level less than 0.48 eV above the valence-band top its energy is below zero, so it would form until it had pushed the Fermi level back.", "The remaining notes are on the crystal's structure and ground state.", "Without spin–orbit coupling, a wide gap in r²SCAN of an oxide of Bi is typically within about 10% of the measured edge of absorption."], "on_the_method": {"known_error": "Twenty donors' levels were 0.15 eV from measured ones on average, but the seven deeper than 0.1 eV were 0.4 off and the worst 1.4; formation energies were 0.5 eV off for Schottky and Frenkel pairs, nearly all in halides, and a like calculation of neutral oxygen vacancies was 0.8 eV off."}}, "run_times": {"this_property": ["Our DFT code, r²SCAN single point, 2 runs (18 atoms): 10 s (36 k-points) and 22 s (160 k-points) on 4 vCPUs (AMD EPYC).", "Our DFT code, HSE06 single point with band energies (18 atoms, 36 k-points, bands at 3 k-points): 70 s on 16 vCPUs (AMD EPYC).", "Our DFT code, r²SCAN single point with band energies (18 atoms, 72 k-points, bands at 4 k-points): 17 s on 4 vCPUs (AMD EPYC).", "Our DFT code, r²SCAN DFPT Γ-point phonons, permittivity and Born charges with their ground state (18 atoms, 75 k-points, further k-points of its own for the field's response): 56 s on 16 vCPUs (AMD EPYC).", "pydefect, finite-size charge corrections, 15 runs: 2 to 3 s each on 4 vCPUs (AMD EPYC), summing to 31 s.", "Its runs, timed or not, include those on the perfect crystal, and any on an element, but not those behind its hull of competing phases."]}}